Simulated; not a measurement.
{"formula": "Mg2Pt4Cu2B", "space_group": "I4/mmm", "property": "Bader charges", "method": {"name": "r²SCAN, with Bader's analysis of the density", "program": "our DFT code", "known_error": "In our tests on over 100 crystals, our DFT code's and VASP's mean charges of an element differed by 0.01 e in the median, and by about 0.3 e at most, in perchlorates, where our DFT code's match a calculation with all the electrons."}, "notes": ["A Bader charge is not an oxidation state: in a salt it's usually smaller, and in an alloy it also counts how the atoms share the space.", "Our own script averages the atoms' charges, and gives any maximum of the density on a bond between two like atoms of a non-metal or metalloid to those atoms.", "Electrons between the atoms, as in an electride, count as an atom's unless the density has a maximum there.", "The values leave out spin–orbit coupling."], "structure": {"cell": {"a": 5.689, "c": 7.73}, "sites": [["Mg", "4d", 0, 0.5, 0.25], ["Pt", "8h", 0.2557, 0.2557, 0], ["Cu", "4e", 0, 0, 0.2677], ["B", "2a", 0, 0, 0]], "relaxed_in": "r²SCAN", "starting_structure": "a calculated one from the Alexandria database"}, "values": {"mean_charges_e": {"Mg": 1.65, "Pt": -0.97, "Cu": 0.14, "B": 0.3}, "mean_basin_volumes_Å3": {"Mg": 5.3, "Pt": 21.1, "Cu": 12.3, "B": 5.7}}, "ground_state": {"method": "r²SCAN", "program": "our DFT code", "energy_above_hull_meV_per_atom": 0, "magnetic_order": "none"}, "run_times": {"this_property": ["Our DFT code, r²SCAN single point with Bader charges (9 atoms, 9×9×9 k-mesh): 29 s on 4 vCPUs (AMD EPYC)."]}}